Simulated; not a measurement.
{"formula": "SrH2", "space_group": "Pnma", "property": "relaxed structure and ground state", "method": {"name": "PBE", "program": "dft", "in_general": "The crystal is relaxed with density functional theory in a plane-wave PAW code, using PBE, a GGA functional, with spin. DFT starts from a learned potential's guess (PET-MAD or PET-OMat) where that lies near the starting structure, and from the starting structure too where the guess goes far. A few collinear magnetic orders are tried wherever a moment survives, and the relaxation keeps the starting symmetry unless such an order lowers it. All this is at 0 K, for perfectly ordered crystals, without zero-point energy, spin–orbit coupling, a Hubbard U or long-range dispersion forces."}, "values": {"volume_Å3_per_atom": 14.93, "density_g_per_cm3": 3.32, "formation_energy_eV_per_atom": -0.542, "band_gap_eV": 3.15, "least_direct_gap_eV": 3.85, "magnetic_order": "none"}, "structure": {"cell": {"a": 6.362, "b": 3.857, "c": 7.3}, "sites": [["Sr", "4c", 0.2393, 0.25, 0.1109], ["H", "4c", 0.3554, 0.25, 0.4277], ["H", "4c", 0.4735, 0.25, 0.8221]], "relaxed_in": "PBE", "starting_structure": "a measured one, of the deuterated compound, from the Crystallography Open Database", "before_relaxation": {"space_group": "Pnma", "cell": {"a": 6.361, "b": 3.857, "c": 7.303}, "sites": [["Sr", "4c", 0.2393, 0.25, 0.1105], ["H", "4c", 0.37, 0.25, 0.42], ["H", "4c", 0.45, 0.25, 0.83]]}}, "measured": ["Measured at 293 K: a = 6.361 Å, b = 3.857 Å and c = 7.303 Å (European Journal of Solid State and Inorganic Chemistry 33, 453, 1996; COD 4030810). That crystal had deuterium in place of hydrogen. The relaxed volume is the same. In the measured cell, the relaxed fractional coordinates put every atom but H within 0.01 Å of its measured place, and every H within 0.16 Å."], "notes_on_the_results": {"notes": ["Relaxed SrH₂: space group Pnma, 12 atoms in the primitive cell, 14.93 Å³ per atom, 3.32 g/cm³", "Neighbours: Sr has 9 H at 2.42 to 2.82 Å. H1 has 4 Sr (2 at 2.42, 1 at 2.43 and 1 at 2.46 Å). H2 has 5 Sr (1 at 2.58, 2 at 2.70 and 2 at 2.82 Å). The shortest Sr–Sr distance is 3.77 Å.", "DFT ends in this structure both from the starting structure and from a learned potential's guess.", "Formation energy: −0.542 eV per atom, from fcc Sr (space group Fm-3m) and H₂ molecules.", "Magnetism: no moments survive from a start with parallel spins.", "Band gap (PBE): 3.15 eV, indirect, from Γ to a point near k = (0.46, 0.37, 0). The least direct gap is 3.85 eV, at a point near k = (0, 0, 0.28). Here k is in the reciprocal axes of the conventional cell."]}, "run_times": {"this_calculation": ["PBE single point, 3 runs (12 atoms): from 6 s (54 k-points, spin-polarised) to 7 s (224 k-points) on 4 vCPUs (Intel Xeon), summing to 20 s.", "PBE relaxation, 2 runs (12 atoms): 5 s (45 k-points, 4 steps) and 6 s (54 k-points, 5 steps) on 4 vCPUs (Intel Xeon).", "PBE single point with band energies, 2 runs (12 atoms, 54 k-points): 4 s (bands at 31 k-points) and 7 s (bands at 88 k-points) on 4 vCPUs (Intel Xeon).", "Together these used 2.8 vCPU-minutes."]}}